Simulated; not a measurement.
{"formula": "PbTcO4I", "space_group": "C2/m", "property": "refractive index and optical absorption", "method": {"name": "r²SCAN+rVV10 by independent particles, moved to HSE06's gap, without excitons, local fields, phonons or spin–orbit coupling", "program": "dft", "known_error": "In our tests on 54 crystals with direct gaps over 1.2 eV, it missed the refractive index measured below the gap by 3% on average, while Abbe numbers were about a quarter too high, and absorption near the edge was often only half the measured."}, "notes": ["If p, d or f levels of Pb and I form a band edge, spin–orbit coupling mixes them, which can brighten a weak or forbidden transition, though not one that parity forbids.", "The onsets share the error of HSE06's gap. We have no test on such crystals, and in our tests on other compounds of early transition metals HSE06 was usually wider than the measured gap, mostly an edge of absorption, by 0.4 to 1.0 eV.", "In our tests on five halides of Tl or Pb, HSE06's gap with the coupling was 0.4 to 1.0 eV narrower than the measured one.", "Coordinates of k are in the reciprocal axes of the conventional cell.", "The remaining notes are on the crystal's structure and ground state.", "The gap in r²SCAN+rVV10 is typically 20 to 30% too narrow, by our tests."], "caution": "Some of these results are doubtful; see the notes after them.", "values": {"refractive_index_at_long_wavelengths": 2.27, "electronic_permittivity": 5.17, "refractive_index_at_589_nm": 2.59, "refractive_index_at_589_nm_by_polarisation": {"along b": 2.33, "at 4° from a": 2.56, "nearly perpendicular to the ab plane": 2.85}, "birefringence_at_long_wavelengths": 0.253, "birefringence_at_589_nm": 0.516, "abbe_number": null, "onset_of_direct_absorption_at_1_per_μm_eV": 2.05, "onset_above_band_gap_eV": 0.17, "onset_of_direct_absorption_at_10_per_μm_eV": 2.74, "direct_absorption_at_589_nm_per_μm": 2.3, "efficiency_of_an_ideal_solar_cell_0.5_μm_thick_by_direct_absorption_percent": 19.7}, "structure": {"cell": {"a": 11.31, "b": 7.705, "c": 7.585, "beta": 107.33}, "sites": [["Pb", "4i", 0.2165, 0, 0.1386], ["Tc", "4i", 0.3651, 0, 0.7468], ["O", "4i", 0.2975, 0, 0.5131], ["O", "4i", 0.4784, 0, 0.2073], ["O", "8j", 0.1804, 0.3204, 0.1531], ["I", "4i", 0.0235, 0, 0.7499]], "relaxed_in": "r²SCAN+rVV10", "starting_structure": "a calculated one from the Alexandria database"}, "ground_state": {"method": "r²SCAN+rVV10", "program": "dft", "energy_above_hull_meV_per_atom": 44, "magnetic_order": "none"}, "notes_on_the_results": {"notes": ["Every transition is moved up by 0.50 eV, which makes the least direct gap 1.94 eV, as in HSE06. The band gap in HSE06 is 1.88 eV, and without phonons nothing is absorbed between the two.", "The transition across r²SCAN+rVV10's least direct gap, at the zone-boundary point k = (1, 0, 0), is forbidden or nearly so: its Kane energy 2|p|²/m is under 0.01 eV. The first transition at that point whose mean Kane energy is 1 eV or more lies 2.19 eV higher.", "The polarisations' onsets lie close together: their spread, from where one reaches 1 per μm to where all do, is 0.05 eV.", "Up to 9 eV, the mean ε₂, smoothed by 0.1 eV, has 5 peaks, of which the lowest in energy and the most prominent are 0.77 at 2.3 eV, 3.0 at 3.7 eV, 9.2 at 4.9 eV and 6.6 at 7.0 eV.", "Light of 589 nm lies above the direct gap, so the index there is the real part of a complex one, which we haven't tested and which can change fast with the wavelength. The mean index rises by 0.1083 from 656 to 486 nm, for an Abbe number of 14.6, which doesn't count, since the crystal absorbs at or near those wavelengths.", "Sunlight (AM1.5G) offers 17.5 mA/cm² above the band gap of 1.88 eV, of which a film 500 nm thick on a mirror, with no reflection at its front, absorbs 13.6 by direct transitions. With only the radiative loss of a perfect absorber with that gap, a film's efficiency would be 19.7%.", "Spin–orbit coupling, which is left out, narrows the least direct gap by 0.13 eV, and may move the onsets by as much.", "The remaining notes are on the crystal's structure and ground state.", "The crystal's strongest bonds, judged by their lengths, formed layers before its relaxation, and now form a three-dimensional network."]}, "run_times": {"this_property": ["HSE06 single point with band energies (14 atoms, 48 k-points, bands at 6 k-points): 56 s on 16 vCPUs (Intel Xeon).", "r²SCAN+rVV10 single point with independent-particle optics (14 atoms, 48 k-points, 140 bands, k·p interpolation between the k-points): 79 s on 4 vCPUs (AMD EPYC).", "r²SCAN+rVV10 single point with independent-particle optics (14 atoms, 48 k-points, 1 k-point for the optics, 31 empty bands): 40 s on 4 vCPUs (Intel Xeon).", "Together these used 23 vCPU-minutes."]}}